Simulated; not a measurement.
{"formula": "K3MnSc2S6", "space_group": "C2/m", "property": "magnetic ground state among collinear orders", "method": {"name": "r²SCAN", "program": "dft", "known_error": "On insulators without a U in our tests, it told rightly whether a magnet has a net moment or is an antiferromagnet in 124 of 135, missed measured ordered moments by 0.4 μB on average, and gave an order to 9 of 22 that really have none. Its competing phases and elements may have used any of our builds. Put on one zero, their energies agreed within 0.13 meV per atom in nine of ten, but about one magnetic run in fifty ended in another state."}, "notes": ["The moments are spins alone, and a site's is that within a sphere whose radius is about 0.4 of its atom's shortest bond.", "A label such as S1 counts that element's sites, in the structure's order."], "caution": "Some of these results are doubtful; see the notes after them.", "values": {"magnetic_order": "antiferromagnetic", "kind_of_order_is_decided_in_this_method": false, "net_moment_μB_per_formula_unit": 0.0, "site_moments_μB": {"Mn": [3.78, -3.78], "S1": [0.05, -0.05], "S2": [0.04, -0.04]}, "list_of_orders": [{"order": "the ground state's order (spins opposed in half of the Mn–Mn pairs at 6.50 Å and none at 7.60 Å)", "energy_meV_per_magnetic_atom": -0.8}, {"order": "spins opposed in half of the Mn–Mn pairs at 6.50 Å and all at 7.60 Å", "energy_meV_per_magnetic_atom": -0.7}, {"order": "spins opposed in none of the Mn–Mn pairs at 6.50 Å and all at 7.60 Å", "energy_meV_per_magnetic_atom": -0.2}, {"order": "parallel spins", "energy_meV_per_magnetic_atom": 0}, {"order": "spins opposed in all of the Mn–Mn pairs at 6.50 Å and all at 7.60 Å", "energy_meV_per_magnetic_atom": 3.2}]}, "structure": {"cell": {"a": 6.693, "b": 11.152, "c": 7.604, "beta": 107.93}, "sites": [["K", "2a", 0, 0, 0], ["K", "4g", 0, 0.3292, 0], ["Mn", "2d", 0, 0.5, 0.5], ["Sc", "4h", 0, 0.1628, 0.5], ["S", "4i", 0.2258, 0, 0.7029], ["S", "8j", 0.2176, 0.3414, 0.6837]], "relaxed_in": "r²SCAN", "starting_structure": "a calculated one from the Alexandria database"}, "ground_state": {"method": "r²SCAN", "program": "dft", "energy_above_hull_meV_per_atom": 40}, "notes_on_the_results": {"notes": ["By their coarse meshes of k-points, the list's energies can be several meV off.", "The magnetic order is undecided, since the lowest states are too close to rank with confidence. One of them has a net moment of 4.0 μB per formula unit, and the values are for another. Spins are opposed in half of the Mn–Mn pairs at 6.50 Å and in all at 6.69 Å. The spins form alternating (110) layers, 5.5 Å apart. With its spins parallel, the net moment is 4.00 μB per formula unit, which counts the spin outside the spheres too.", "This is the lowest state found from seven collinear starts. The list's distances and energies, per Mn, are from rougher runs with fewer k-points, on the structure relaxed from parallel spins. With the full k-points, and relaxed only where that promised a gain, this state lies 0.8 meV per Mn below parallel spins. Relaxing this order promised next to no gain, so its structure is the one to which the parallel start relaxed. The gap depends on the order: in r²SCAN and on the same k-points, another state, with a net moment of 4.0 μB per formula unit, has a gap that is 0.09 eV narrower. The list leaves out further states, from +3.3 up.", "Without a U, the gap in r²SCAN of a compound with moments on an open d shell can be several times too narrow."]}}